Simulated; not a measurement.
{"formula": "Ca3AsBr2Cl", "space_group": "P4/mmm", "property": "relaxed structure and formation energy", "method": {"name": "r²SCAN+rVV10", "program": "dft"}, "notes": ["A learned potential took the relaxation's first steps, and DFT finished it. No distortion of lower symmetry was looked for, except any that an order of spins or orbitals brings, so the crystal may be unstable against one.", "The hull is built from a list of measured and predicted phases of these elements, in the same method. Most of those were relaxed by a learned potential and then loosely by DFT, which in a few left the potential's cell as it was.", "A label such as Ca1 counts that element's sites, in the structure's order.", "Our list of phases has no other structure of this formula, so none was compared.", "The gap in r²SCAN+rVV10 is typically 20 to 30% too narrow, by our tests."], "values": {"formation_energy_eV_per_atom": -2.146, "energy_above_hull_meV_per_atom": 6, "cohesive_energy_eV_per_atom": 4.14, "band_gap_eV": 1.97, "gap_is_direct": true, "least_direct_gap_eV": 1.97, "density_g_per_cm3": 3.27, "volume_Å3_per_atom": 28.36, "magnetic_order": "none", "dimensions_of_bonding": 3, "is_polar": false, "nearest_neighbours_Å": {"Ca–As": 2.9, "Ca–Br": 2.9, "Ca–Cl": 2.9}, "neighbours": {"Ca1": "4 Br at 2.90 Å and 2 As at 2.95 Å [CaBr₄As₂ octahedron]", "Ca2": "2 As at 2.90 Å, 2 Cl at 2.90 Å and 2 Br at 2.95 Å [CaAs₂Cl₂Br₂ octahedron]", "As": "6 Ca (4 at 2.90 and 2 at 2.95 Å)", "Br": "4 Ca (2 at 2.90 and 2 at 2.95 Å)", "Cl": "4 Ca at 2.90 Å"}, "lowest_mixture_of_other_formulas": [{"formula": "Ca3AsBr3", "space_group": "I4_132", "share_of_atoms": 0.667, "formation_energy_eV_per_atom": -2.05, "structure_is_by_analogy": true}, {"formula": "Ca3AsCl3", "space_group": "Pm-3m", "share_of_atoms": 0.333, "formation_energy_eV_per_atom": -2.357, "structure_is_from": "the Materials Project"}], "energy_above_that_mixture_meV_per_atom": 6}, "structure": {"cell": {"a": 5.798, "c": 5.905}, "sites": [["Ca", "1a", 0, 0, 0], ["Ca", "2e", 0, 0.5, 0.5], ["As", "1b", 0, 0, 0.5], ["Br", "2f", 0, 0.5, 0], ["Cl", "1d", 0.5, 0.5, 0.5]], "relaxed_in": "r²SCAN+rVV10", "before_relaxation": {"source": "a calculated one from the Open Quantum Materials Database", "space_group": "P4/mmm", "cell": {"a": 5.861, "c": 5.962}, "sites": [["Ca", "1a", 0, 0, 0], ["Ca", "2e", 0, 0.5, 0.5], ["As", "1b", 0, 0, 0.5], ["Br", "2f", 0, 0.5, 0], ["Cl", "1d", 0.5, 0.5, 0.5]]}}, "notes_on_the_results": {"notes": ["Through its 2 As and 4 Br, Ca1 shares edges with 8 Ca, and corners with 6 Ca (Ca–Br/As–Ca 180°). Through its 2 As, 2 Br and 2 Cl, Ca2 shares edges with 8 Ca, and corners with 6 Ca (Ca–Cl/As/Br–Ca 180°).", "The formation energy is relative to fcc Ca, grey As, solid Br₂ and Cl₂ molecules.", "No moments survive from a start with parallel spins.", "The band gap is direct, at Γ."], "on_the_method": {"known_error": "On compounds with a large volume per atom in our tests, it missed measured formation enthalpies by 0.06 eV per atom and volumes by 1.7% on average. Its competing phases and elements may have used any of our builds. Put on one zero, their energies agreed within 0.13 meV per atom in nine of ten, but about one magnetic run in fifty ended in another state."}}, "run_times": {"relaxation_and_ground_state": ["The learned potential PET-MAD, first guess at the structure, which DFT may not use (7 atoms): 10 s on 4 vCPUs (AMD EPYC).", "r²SCAN+rVV10 single point, 2 runs (7 atoms): 6 s (48 k-points, spin-polarised) and 6 s (200 k-points) on 4 vCPUs (AMD EPYC).", "r²SCAN+rVV10 relaxation (7 atoms, 48 k-points, 5 steps): 11 s on 4 vCPUs (AMD EPYC).", "r²SCAN+rVV10 single point with band energies, 2 runs (7 atoms, 48 k-points): 6 s (bands at 54 k-points) and 6 s (bands at 3 k-points) on 4 vCPUs (AMD EPYC).", "Together these used 3.0 vCPU-minutes."]}}